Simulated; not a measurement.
{"film": "amorphous InGaZnO₄ of low density (5.53 g/cm³)", "defect": "an oxygen vacancy", "method": "Plane-wave PAW DFT in VASP 6.6.1, with the potentials In_d, Ga_d_GW, Zn, O and H, at 450 eV, in a periodic amorphous cell of about 72 metal atoms, made self-consistent at the one k-point (¼, ¼, ¼). Each run begins with a rough one in PBEsol, which in a charged cell gives a BRMIX warning, as it starts from neutral atoms. Every run is a single point at a structure that r²SCAN relaxed in our DFT code, in a cell that a learned potential had quenched. A defect's structure is a minimum from a search about one site. It needn't be the lowest there, nor its charge the stable one. The cell has one defect for about 100 O, and a uniform background cancels any charge. Its O are matched to the perfect film's by the least movement, which also names any vacant site, and a distance from the defect is from the nearest of that site and its H. The O K edge is the absorption of X-rays by one O's 1s electron, in the dipole approximation, as the mean of three polarisations. The cell is made self-consistent, without spin, with a whole 1s electron or half of one taken from that O and from the cell, in the meta-GGA r²SCAN or LAK. With that density held, the empty levels are found at four special k-points. A line's energy is its level, plus the cost in total energy of the whole hole in the same functional, plus one constant for each method, which puts crystalline ZnO's highest peak at 537.6 eV, the median of seven published spectra, which span 1.1 eV. Lines are Gaussians, 1 eV wide at half height, and there are no vibrations or excitations of a second electron. Everything is for 528 to 548 eV. The edge is where the cross-section first reaches 0.25 Mb, the mean energy is weighted by it, and a peak is a maximum that stands out by 3% of the highest. An initial-state shift is the depth of r²SCAN's 1s level with no hole, less the mean in the perfect cell. For that, the levels of the half of the atoms that lie furthest from the defect are aligned with the perfect cell's. The O is the hydroxyl's, or at a vacancy the one within 4 Å whose level the vacancy changes most, up or down. It's compared with the O at the same site of the perfect film. A film's spectrum would be the mean over all its O. The initial-state shifts aren't corrected for the charged defect's periodic images or background. In, Ga and Zn count as bonded to O within 2.65, 2.35 and 2.5 Å, and to H within 2.45, 2.2 and 2.25, and H to O within 1.3.", "film's_making": "The film is modelled by 8 cubic, periodic and stoichiometric cells of 168 atoms, with no surface and no hydrogen of their own. A learned potential cooled each from a melt, at 10 K/ps from 1,900 to 700 K, in a swollen box that it then released, which left it less dense, with wider voids. r²SCAN relaxed the cells to zero pressure, though a cube keeps a shear stress of about 1 GPa, and aged them: it put a vacancy (neutral, and +2) or a proton at each O, or a hydride beside each metal atom, relaxed, undid that and relaxed again, and kept any form that was over 0.04 eV lower with no O–O or metal–metal bond. A wider search can still find lower ones. A sputtered or ALD film isn't made so, and its structure may differ.", "known_errors": "At three sites in r²SCAN with a whole hole, a 3×3×3 mesh in place of the four k-points changed the cross-section by 1% on average, and moved the edge and peaks by at most 0.1 eV, though a faint peak can come or go. No larger cell was tried, and no second code has repeated a spectrum.", "lab_check": "Six measured peaks of crystalline β-Ga₂O₃, In₂O₃ and Mg(OH)₂ were compared with our nearest ones. On the scale that we had fixed beforehand, from the highest peaks of ZnO and MgO, r²SCAN's with a whole hole were 1.0 eV off on average, or 30% of the peaks' spacing, which misses our bar of 15%. That matched different peaks of MgO, so after seeing the spectra we set the scale here on ZnO alone. On it the miss is 0.5 eV (15%) with a whole hole in either functional, which is no fresh test. Half a hole does as well on the oxides, but gives no separate first peak in the hydroxide. The heights weren't checked, and we found no measured spectrum of a film like these or of a defect.", "series": "O K edges: oxygen vacancies in amorphous InGaZnO₄ of low density (5.53 g/cm³)", "cell": {"name": "cell 3, site 84", "atoms_with_no_defect": "In24 Ga24 Zn24 O96", "side_Å": 13.13, "film's_density_g/cm³": 5.53}, "charge": "+2", "metals_about_the_vacant_site_in_the_perfect_film": "In3Ga", "atoms_within_4_Å_of_the_defect_or_described_below,_by_their_numbers_in_this_cell,_xyz_in_Å": "the vacant site: 0.00 0.00 0.00; O 144: -0.49 -1.25 -1.21; Ga 38: -1.96 -0.24 -0.63; In 1: 1.50 -1.69 -0.50; O 139: 1.70 1.21 1.17; In 15: 1.51 1.79 -1.03; In 13: 0.80 -0.34 2.49; O 79: -2.12 1.62 -0.70; O 125: 2.46 -0.11 -1.34; O 152: -1.24 -0.56 2.55; O 160: 1.38 -2.05 1.52; O 98: 0.30 1.67 -2.71; Ga 24: 0.58 2.56 1.93; O 72: 0.51 3.30 0.10; O 143: -3.43 -0.54 0.40; O 106: -2.60 -0.24 -2.48; Ga 37: -1.26 -1.33 -3.10; O 77: -1.30 2.71 2.03; O 133: 0.47 1.47 3.58; In 11: -1.76 3.52 0.10", "about_this_form": ["The film doesn't go back once this defect is undone, so its changes include a lasting rearrangement."], "O": "atom 144", "is": "the most changed O within 4 Å", "neighbours_(and_how_many_O_each_metal_has)": "Ga at 1.87 Å (4 O), Ga at 2.04 Å (4 O), In at 2.16 Å (4 O)", "from_the_defect_Å": 1.81, "in_the_perfect_film": "Ga at 1.86 Å (4 O), Zn at 1.93 Å (4 O), In at 2.05 Å (5 O)", "moved_from_there_Å": 1.38, "initial-state_shift_in_r²SCAN_eV": 0.93, "of_which_the_change_from_the_perfect_film_eV": 1.19, "absorption_in_the_perfect_film": {"cross-section_in_Mb_at_every_0.5_eV_from_528_eV": {"r²SCAN, whole hole": "0.00 0.00 0.00 0.00 0.00 0.01 0.04 0.10 0.22 0.42 0.63 0.77 0.80 0.84 0.90 0.93 0.92 0.86 0.84 0.81 0.73 0.66 0.64 0.64 0.63 0.56 0.48 0.46 0.43 0.35 0.34 0.38 0.37 0.34 0.34 0.34 0.34 0.36 0.38 0.39 0.40", "r²SCAN, half a hole": "0.00 0.00 0.00 0.00 0.01 0.03 0.07 0.14 0.24 0.38 0.53 0.63 0.66 0.75 0.83 0.93 0.98 0.97 0.98 0.99 0.97 0.92 0.83 0.81 0.83 0.75 0.67 0.62 0.50 0.44 0.48 0.49 0.44 0.43 0.41 0.40 0.41 0.42 0.44 0.46 0.44", "LAK, whole hole": "0.00 0.00 0.00 0.00 0.00 0.01 0.05 0.13 0.28 0.50 0.65 0.72 0.78 0.89 0.95 0.94 0.87 0.79 0.76 0.72 0.66 0.60 0.58 0.61 0.61 0.54 0.47 0.47 0.43 0.35 0.34 0.36 0.34 0.32 0.33 0.33 0.34 0.37 0.38 0.39 0.39"}, "peaks_in_eV_(and_Mb)": {"r²SCAN, whole hole": "535.7 (0.93), 543.7 (0.38)", "r²SCAN, half a hole": "537.3 (0.99), 543.3 (0.49)", "LAK, whole hole": "535.2 (0.95), 539.8 (0.61)"}, "edge_eV": {"r²SCAN, whole hole": 532.1, "r²SCAN, half a hole": 532.05, "LAK, whole hole": 531.91}, "mean_energy_eV": {"r²SCAN, whole hole": 538.68, "r²SCAN, half a hole": 539.07, "LAK, whole hole": 538.6}}, "absorption_with_the_defect": {"cross-section_in_Mb_at_every_0.5_eV_from_528_eV": {"r²SCAN, whole hole": "0.00 0.00 0.00 0.00 0.00 0.01 0.06 0.13 0.31 0.92 1.48 1.34 0.99 0.66 0.51 0.55 0.58 0.64 0.75 0.80 0.77 0.64 0.51 0.42 0.35 0.36 0.38 0.36 0.35 0.40 0.44 0.43 0.40 0.40 0.39 0.37 0.35 0.36 0.39 0.41 0.39", "r²SCAN, half a hole": "0.00 0.00 0.00 0.00 0.00 0.02 0.08 0.15 0.27 0.64 1.19 1.44 1.23 0.87 0.76 0.75 0.73 0.80 0.85 0.95 0.98 0.85 0.68 0.54 0.48 0.49 0.45 0.41 0.45 0.52 0.54 0.49 0.47 0.46 0.43 0.40 0.38 0.41 0.44 0.43 0.43", "LAK, whole hole": "0.00 0.00 0.00 0.00 0.00 0.02 0.08 0.14 0.43 1.15 1.47 1.17 0.86 0.60 0.51 0.56 0.58 0.64 0.73 0.75 0.71 0.60 0.50 0.40 0.34 0.36 0.38 0.35 0.35 0.39 0.44 0.42 0.39 0.39 0.38 0.36 0.36 0.36 0.38 0.39 0.38"}, "peaks_in_eV_(and_Mb)": {"r²SCAN, whole hole": "533.1 (1.50), 537.6 (0.80), 543.1 (0.45)", "r²SCAN, half a hole": "533.5 (1.44), 537.8 (0.99), 542.8 (0.55)", "LAK, whole hole": "532.9 (1.48), 537.4 (0.75), 543.1 (0.44)"}, "edge_eV": {"r²SCAN, whole hole": 531.91, "r²SCAN, half a hole": 531.94, "LAK, whole hole": 531.79}, "mean_energy_eV": {"r²SCAN, whole hole": 538.27, "r²SCAN, half a hole": 538.47, "LAK, whole hole": 538.2}}, "change_from_the_perfect_film_eV": {"edge": {"r²SCAN, whole hole": -0.18, "r²SCAN, half a hole": -0.11, "LAK, whole hole": -0.12}, "mean energy": {"r²SCAN, whole hole": -0.41, "r²SCAN, half a hole": -0.6, "LAK, whole hole": -0.39}}, "run_times": ["r²SCAN ground state, with core levels and field gradients, in VASP, 2 runs (167 to 168 atoms): 796 to 896 s each on 16 vCPUs (AMD EPYC).", "r²SCAN single point with a core hole, and its absorption at that density, in VASP, 2 runs (167 to 168 atoms): 1,930 to 2,985 s each on 16 vCPUs (AMD EPYC, Intel Xeon).", "r²SCAN single point with half a core hole, and its absorption at that density, in VASP, 2 runs (167 to 168 atoms): 1,478 to 2,530 s each on 16 vCPUs (AMD EPYC).", "LAK single point with a core hole, and its absorption at that density, in VASP, 2 runs (167 to 168 atoms): 2,223 to 2,288 s each on 16 vCPUs (Intel Xeon).", "LAK ground state, with core levels and field gradients, in VASP, 2 runs (167 to 168 atoms): 452 to 662 s each on 16 vCPUs (AMD EPYC, Intel Xeon)."]}